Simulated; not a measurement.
{"formula": "SrDy2O4", "space_group": "Pnma", "property": "relaxed structure and formation energy", "method": {"name": "r²SCAN", "program": "our DFT code", "known_error": "On compounds of trivalent lanthanides with 4f in the core in our tests, it missed measured volumes by 1.5% and five formation enthalpies by 0.1 eV per atom on average. Its competing phases and elements may have used any of our builds. Put on one zero, their energies agreed within 0.13 meV per atom in nine of ten, but about one magnetic run in fifty ended in another state."}, "notes": ["A learned potential took the relaxation's first steps, and DFT finished it. No distortion of lower symmetry was looked for, except any that an order of spins or orbitals brings, so the crystal may be unstable against one.", "The hull is built from a list of measured and predicted phases of these elements, in the same method. Most of those were relaxed by a learned potential and then loosely by DFT, which in a few left the potential's cell as it was.", "A label such as Dy1 counts that element's sites, in the structure's order.", "Our list of phases has no other structure of this formula, so none was compared.", "Dy is calculated as trivalent, with its 4f electrons held in the core, so their moment and levels are left out. Its PAW file is pslibrary's, regenerated with an added f projector that was set by agreement with VASP.", "Holding 4f in the core leaves false steps in formation energy from one lanthanide to the next. In our tests against measurement, and relative to La₂O₃, the sesquioxides in plain r²SCAN are bound too weakly by 0.4 eV for each Pr, 0.25 for Nd and 0.1 for Sm, and too strongly by up to 0.1 for Tb to Er and 0.2 for Tm. Gd's and Lu's, with 4f in the valence, are 0.15 and 0.2 too weak on that scale. The steps are smaller in alloys. The energy above the hull mostly cancels these steps. A frozen 4f shell overstates the lanthanides' contraction. In our r²SCAN tests against measured cells, insulators' volumes were typically 2% too large with Pr or Nd and 1 to 2% too small with Dy to Tm, against 0.5% too large with Y, La or Lu.", "The gap in r²SCAN is usually too narrow, but the 4f levels that are left out, above all Pr's and Tb's, can really lie inside a wide gap, and make the real one narrower still."], "structure": {"cell": {"a": 10.054, "b": 3.409, "c": 11.91}, "sites": [["Sr", "4c", 0.2479, 0.25, 0.1496], ["Dy", "4c", 0.0765, 0.25, 0.8892], ["Dy", "4c", 0.0782, 0.25, 0.3883], ["O", "4c", 0.0739, 0.25, 0.5778], ["O", "4c", 0.2879, 0.25, 0.8247], ["O", "4c", 0.3738, 0.25, 0.5195], ["O", "4c", 0.4861, 0.25, 0.2836]], "relaxed_in": "r²SCAN", "before_relaxation": {"source": "a calculated one from the Materials Project", "space_group": "Pnma", "cell": {"a": 10.059, "b": 3.41, "c": 11.904}, "sites": [["Sr", "4c", 0.2478, 0.25, 0.1494], ["Dy", "4c", 0.0764, 0.25, 0.8889], ["Dy", "4c", 0.0782, 0.25, 0.3883], ["O", "4c", 0.0739, 0.25, 0.5777], ["O", "4c", 0.288, 0.25, 0.8249], ["O", "4c", 0.3738, 0.25, 0.5195], ["O", "4c", 0.4861, 0.25, 0.2836]]}}, "values": {"formation_energy_eV_per_atom": -3.653, "energy_above_hull_meV_per_atom": 0, "band_gap_eV": 4.23, "gap_is_direct": true, "least_direct_gap_eV": 4.23, "density_g_per_cm3": 7.76, "volume_Å3_per_atom": 14.58, "magnetic_order_without_4f_moments": "none", "dimensions_of_bonding": 3, "is_polar": false, "nearest_neighbours_Å": {"Dy–O": 2.21, "Sr–O": 2.61}, "neighbours": {"Sr": "8 O at 2.61 to 2.88 Å", "Dy1 and Dy2": "6 O at 2.21 to 2.36 Å [DyO₆ octahedron, angles 79 to 110°]", "O1 and O2": "3 Dy at 2.26 to 2.33 Å and 2 Sr at 2.62 to 2.72 Å", "O3": "3 Dy (1 at 2.31 and 2 at 2.36 Å) and 2 Sr at 2.61 Å", "O4": "3 Dy (2 at 2.21 and 1 at 2.25 Å) and 2 Sr at 2.75 and 2.88 Å"}, "shortest_distances_of_other_pairs_Å": {"Sr–Dy": 3.32, "Sr–Sr": 3.41, "Dy–Dy": 3.41}, "lowest_mixture_of_other_formulas": [{"formula": "Dy2O3", "space_group": "Ia-3", "share_of_atoms": 0.714, "formation_energy_eV_per_atom": -3.911, "structure_is_from": "the Materials Project"}, {"formula": "SrO", "space_group": "Fm-3m", "share_of_atoms": 0.286, "formation_energy_eV_per_atom": -2.976, "structure_is_from": "the Materials Project"}], "energy_above_that_mixture_meV_per_atom": -9}, "measured": ["The measured effective moment of the f ion is 10.5 μB, by magnetic susceptibility, on a powder (Hayes et al., arXiv:1109.2094, 2011)."], "notes_on_the_results": {"notes": ["Through its 8 O, Sr shares faces with 2 Sr and 2 Dy, edges with 5 Dy, and corners with 2 Sr and 8 Dy. Through its 6 O, Dy1 shares edges with 5 Sr and 4 Dy, and corners with 2 Sr and 4 Dy (Dy–O–Dy 116 to 129°). Through its 6 O, Dy2 shares faces with 2 Sr, edges with 4 Dy, and corners with 6 Sr and 4 Dy (Dy–O–Dy 116 to 129°).", "The formation energy is relative to fcc Sr (ferromagnetic in r²SCAN, unlike the real metal; the moments lower that metal by about 8 meV per Sr atom), hcp Dy (taken without spin, though weak 5d moments would lower that metal by about 20 meV per atom in r²SCAN with 4f frozen) and O₂ molecules.", "The relaxed crystal is itself among the listed phases, one from the Materials Project, and the Materials Project or the COD lists a sample in its space group.", "No moments survive from a start with parallel spins.", "The band gap is direct, at Γ."]}, "run_times": {"relaxation_and_ground_state": ["The learned potential PET-OMat, first guess at the structure, which DFT may not use (28 atoms): 9 s on 4 vCPUs (AMD EPYC).", "Our DFT code, r²SCAN single point (28 atoms, 24 k-points, spin-polarised): 40 s on 4 vCPUs (AMD EPYC).", "Our DFT code, r²SCAN single point (28 atoms, 96 k-points): 13 s on 16 vCPUs (AMD EPYC).", "Our DFT code, r²SCAN relaxation (28 atoms, 24 k-points, 5 steps): 9 s on 16 vCPUs (AMD EPYC).", "Our DFT code, r²SCAN single point with band energies (28 atoms, 24 k-points, bands at 66 k-points): 17 s on 16 vCPUs (AMD EPYC).", "Our DFT code, r²SCAN single point with band energies (28 atoms, 24 k-points, bands at 4 k-points): 22 s on 4 vCPUs (AMD EPYC).", "Together these used 15 vCPU-minutes."]}}